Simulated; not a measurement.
{"formula": "Cs2YbBrCl3", "space_group": "I4mm", "property": "Bader charges", "method": {"name": "r²SCAN+rVV10, with Bader's analysis of the density", "program": "our DFT code", "known_error": "In our tests on over 100 crystals, our DFT code's and VASP's mean charges of an element differed by 0.01 e in the median, and by about 0.3 e at most, in perchlorates, where our DFT code's match a calculation with all the electrons."}, "notes": ["A Bader charge is not an oxidation state: in a salt it's usually smaller, and in an alloy it also counts how the atoms share the space.", "Our own script averages the atoms' charges, and gives any maximum of the density on a bond between two like atoms of a non-metal or metalloid to those atoms.", "The values leave out spin–orbit coupling.", "The remaining notes are on the crystal's structure and ground state.", "r²SCAN binds trivalent Yb too weakly, by about 0.6 eV for each Yb atom beyond its usual error, and divalent YbCl₂ by 0.4, in our tests against measurement.", "r²SCAN puts ytterbium's filled 4f states too high, so the real gap may be much wider than r²SCAN's.", "With spin–orbit coupling a gap in r²SCAN+rVV10 is usually too narrow, so it needn't be nearer the real one than the gap without."], "structure": {"cell": {"a": 5.339, "c": 17.509}, "sites": [["Cs", "2a", 0, 0, 0], ["Cs", "2a", 0, 0, 0.2816], ["Yb", "2a", 0, 0, 0.6343], ["Br", "2a", 0, 0, 0.7998], ["Cl", "2a", 0, 0, 0.4804], ["Cl", "4b", 0, 0.5, 0.1381]], "relaxed_in": "r²SCAN+rVV10", "starting_structure": "a calculated one from the Open Quantum Materials Database"}, "values": {"mean_charges_e": {"Cs": 0.86, "Yb": 1.58, "Br": -0.82, "Cl": -0.83}, "mean_basin_volumes_Å3": {"Cs": 39.3, "Yb": 15.7, "Br": 44.8, "Cl": 33.7}}, "ground_state": {"method": "r²SCAN+rVV10", "program": "our DFT code", "energy_above_hull_meV_per_atom": 10, "magnetic_order": "none"}, "notes_on_the_results": {"notes": ["The basins leave out 4% of the cell, where the density is under 0.001 electrons per bohr³."]}, "run_times": {"this_property": ["Our DFT code, r²SCAN+rVV10 single point with Bader charges (7 atoms, 147 k-points): 41 s on 4 vCPUs (Intel Xeon)."]}}